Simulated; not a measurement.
{"formula": "YRh4Zn3", "space_group": "P4/mmm", "property": "orbital make-up of the electronic states", "method": {"name": "r²SCAN, with Löwdin's projections of the states", "program": "our DFT code", "known_error": "In our tests on 61 crystals, our DFT code and VASP agreed within 0.05 eV on a centre and 1 point on a share nine times in ten, but another choice of orbitals often changes a share by 10 to 60% of itself, and typically moves a centre by 0.1 eV, or by 0.3 for an early metal's d and 0.7 for a metal's p."}, "notes": ["Our DFT code projects the states on free atoms' orbitals, made orthogonal by Löwdin's method, and our own script averages over energy, so counts and shares are approximate.", "A shell's centre is the mean energy of the middle 80% of its filled states, over all its element's atoms, and its marks are the means around their 10% and 90% points. Its count includes its share of the bonds, so a formally empty shell has one too.", "In our tests against measurement (in arXiv:1505.05245 and arXiv:2007.11150), r²SCAN put the d states of Zn and Cd 1.6 to 3.2 eV too high.", "Energies are from the Fermi level, and states are counted down to −12 eV, or −17 for Y 4d and Zn 3d. A shell may have gaps between its marks, so its centre is a mean and needn't be a level. Weight in a distant band can pull a mark far out, and the centre too.", "Densities of states are of both spins, and are converged to about 5%, except beside narrow peaks and in dips. Those at the Fermi level are averaged over about 0.1 eV, so beside a steep edge they take in its tail.", "The rest of the states lies in shells that aren't named, such as most elements' outer s, or in no orbital, as between the atoms. Most metals' empty p shells aren't projected on, so their neighbours' counts and shares take in part of that weight.", "The d shell of Y is wide enough to take in part of the neighbours' states, so its weight in the filled states and at the Fermi level can be too high."], "values": {"filled_shells": {"Y 4d": {"electrons_per_atom": 2.3, "centre_eV": -2.65, "lower_mark_eV": -5.5, "upper_mark_eV": -0.7}, "Rh 4d": {"electrons_per_atom": 8.6, "centre_eV": -1.94, "lower_mark_eV": -4.0, "upper_mark_eV": -0.6}, "Zn 3d": {"electrons_per_atom": 10.0, "centre_eV": -6.71, "lower_mark_eV": -7.0, "upper_mark_eV": -6.1}}, "states_at_the_fermi_level_per_eV_per_atom": 0.45, "mean_states_per_eV_per_atom_in_ranges_from_the_fermi_level": {"−1.5 to 0 eV": 1.27, "−0.3 to 0 eV": 0.53, "0 to 0.3 eV": 0.41, "0 to 1.5 eV": 0.25}, "shares_at_the_fermi_level_percent": {"Rh 4d": 66, "Y 4d": 9, "Zn 3d": 1, "the rest": 24}, "states_at_the_fermi_level_per_eV_per_atom_of_its_element": {"Y 4d": 0.32, "Rh 4d": 0.6, "Zn 3d": 0.015}}, "structure": {"cell": {"a": 4.35, "c": 6.271}, "sites": [["Y", "1a", 0, 0, 0], ["Rh", "4i", 0, 0.5, 0.2727], ["Zn", "1b", 0, 0, 0.5], ["Zn", "1c", 0.5, 0.5, 0], ["Zn", "1d", 0.5, 0.5, 0.5]], "relaxed_in": "r²SCAN", "starting_structure": "a calculated one from the Alexandria database"}, "ground_state": {"method": "r²SCAN", "program": "our DFT code", "energy_above_hull_meV_per_atom": 26, "magnetic_order": "none"}, "notes_on_the_results": {"notes": ["Within 1.5 eV of the Fermi level the density of states, per eV and atom and averaged over about 0.1 eV, is highest (1.79) at −0.85 eV. Within 1.5 eV of the Fermi level it is lowest (0.16) at +1.05 eV."]}, "run_times": {"this_property": ["Our DFT code, r²SCAN single point with density of states (8 atoms, 384 k-points, 2,475-point k-mesh for the density of states): 9 s on 16 vCPUs (AMD EPYC)."]}}